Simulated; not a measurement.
{"material": "amorphous Ho₀.₈Sn₀.₂O₁.₆ on 4H-SiC", "family": "amorphous insulators on GaN and silicon carbide", "design": {"channel": "4H-SiC", "host": "Ho", "guest": "Sn", "share": 0.2, "nitrogen": 0}, "what": "one cell of amorphous Ho₀.₈Sn₀.₂O₁.₆", "formula": "Ho32Sn8O64", "method": "Quenched from the melt with the learned potential PET-MAD, which also gave the vibrations, and relaxed with its cell in r²SCAN (our DFT code). The gap with vibrations is from one snapshot, so its difference from the gap at rest is noisy. A gap is at Γ. It passes over one filled level for every 20 anions, and up to as many empty ones that are spread over fewer than ten atoms. The optical permittivity is from r²SCAN in VASP.", "check_against_measurements": {"summary": "Barriers for holes were compared with 18 photoemission values from three groups, mostly of simple oxides on GaN. A change of insulator within one group's values was 0.63 eV off, against 1.03 eV for predicting no change, but among the metal oxides alone it was hardly better than predicting no change. Barriers for electrons failed the same check (1.6 eV off, no better than no change), and oxynitrides, the interface's own dipole and the other properties are unchecked.", "properties": {"barrier for holes": {"bar": "missed, with an error in a change of 0.63 eV, where 0.5 was allowed and predicting no change gives 1.03", "least_change_taken_as_resolved": "0.65 eV"}}, "failed": {"barrier for electrons": "an error in a change of 1.63 eV, against a bar of 0.50 and 1.60 for predicting no change"}}, "known_limit": "Against 12 measured cases on GaN and SiC, ten of this method's conduction edges were within about 0.8 eV, as often high as low. MgO's was about 3 eV too low, and that of an oxide of Al and Ti 1.5 eV too high. So a change in the barrier for electrons between insulators was no better than predicting none. Where our DFT code holds a lanthanide's 4f shell in the core, it uses pslibrary's PAW files with an added f projector. That projector was set by agreement with VASP, so a repeat in VASP isn't wholly independent.", "caveats": ["The learned potential treated Ho as Y. DFT has Ho with its 4f shell in the core, so the edges leave out any 4f levels.", "By our own rule, a cell is partly crystallised if its cations' strongest Bragg peak is over half a perfect crystal's. Glassy ones have 0.15 to 0.4 of it, and some lie between.", "The hybrid's gaps of these glasses can miss those of real films by about 2 eV either way. Silica's is 9.9 eV against a measured 8.9 (Afanas'ev and Stesmans, 2000), and MgO's barriers on GaN are 2.3 eV for holes and 0.1 for electrons, against a measured 1.2 and 2.8 (Supardan and colleagues, 2019)."], "quench_ps": 14.4, "partly_crystallised": false, "density_g_cm3": 8.355, "optical_permittivity_zz": 3.885, "gap_ev": {"r2scan": 3.748, "hse06": 4.767, "dielectric_dependent_pbe0": 5.577, "dielectric_dependent_pbe0_with_vibrations": 5.423}, "cations": {"Ho": {"anions_around": 6.531, "median_bond_angstrom": 2.286}, "Sn": {"anions_around": 5.625, "median_bond_angstrom": 2.063}}, "largest_force_left_ev_angstrom": 0.021, "structure_from_learned_potential": {"lattice_angstrom": [[11.422, 0.0, 0.0], [0.0, 11.422, 0.0], [0.0, 0.0, 11.422]], "sites_fractional": [["O", 0.5276, 0.8776, 0.6122], ["Ho", 0.9527, 0.6469, 0.1964], ["Ho", 0.7121, 0.9408, 0.308], ["Ho", 0.8404, 0.1657, 0.7929], ["O", 0.7408, 0.1468, 0.9751], ["O", 0.6468, 0.5408, 0.7909], ["O", 0.8409, 0.779, 0.2773], ["Ho", 0.8183, 0.4611, 0.7016], ["Ho", 0.0239, 0.0457, 0.0182], ["Sn", 0.6115, 0.9493, 0.7499], ["O", 0.7949, 0.7793, 0.0048], ["O", 0.8549, 0.0031, 0.4254], ["Ho", 0.2817, 0.5091, 0.7154], ["Ho", 0.3117, 0.2673, 0.4916], ["O", 0.6113, 0.781, 0.3644], ["O", 0.5301, 0.1051, 0.7903], ["O", 0.1764, 0.3848, 0.5978], ["O", 0.3758, 0.8505, 0.035], ["Ho", 0.8015, 0.381, 0.3145], ["O", 0.0354, 0.6714, 0.0175], ["Ho", 0.4382, 0.0196, 0.9636], ["Ho", 0.4338, 0.9667, 0.4585], ["O", 0.4281, 0.6084, 0.6148], ["O", 0.6579, 0.304, 0.1942], ["O", 0.6386, 0.4097, 0.9901], ["Sn", 0.3699, 0.1467, 0.73], ["O", 0.9663, 0.0666, 0.6413], ["Sn", 0.7712, 0.3025, 0.0448], ["O", 0.0074, 0.8277, 0.6894], ["Ho", 0.2742, 0.3257, 0.9998], ["O", 0.3531, 0.8735, 0.2994], ["O", 0.2187, 0.3809, 0.347], ["Ho", 0.9883, 0.9332, 0.3011], ["O", 0.3403, 0.13, 0.3587], ["O", 0.7414, 0.8242, 0.738], ["O", 0.1629, 0.1655, 0.0936], ["O", 0.3503, 0.1953, 0.8958], ["Ho", 0.618, 0.2038, 0.5563], ["O", 0.1173, 0.9089, 0.1527], ["O", 0.0486, 0.1534, 0.8463], ["O", 0.8695, 0.3457, 0.8967], ["Sn", 0.0963, 0.2829, 0.7274], ["Ho", 0.3494, 0.7989, 0.6984], ["O", 0.4328, 0.122, 0.5692], ["Sn", 0.7503, 0.6631, 0.3932], ["O", 0.061, 0.8056, 0.4245], ["Ho", 0.1933, 0.7813, 0.0212], ["O", 0.3835, 0.3833, 0.1573], ["O", 0.8479, 0.5171, 0.0939], ["Ho", 0.0011, 0.4833, 0.9622], ["O", 0.6925, 0.306, 0.7066], ["O", 0.7211, 0.0607, 0.6597], ["Ho", 0.2448, 0.7402, 0.4028], ["O", 0.869, 0.9946, 0.1502], ["O", 0.5637, 0.6408, 0.0724], ["O", 0.9802, 0.3321, 0.3859], ["O", 0.0944, 0.9035, 0.9079], ["O", 0.3053, 0.6339, 0.1008], ["O", 0.2052, 0.1607, 0.6543], ["Ho", 0.553, 0.469, 0.1559], ["O", 0.1285, 0.6053, 0.2953], ["O", 0.6171, 0.9271, 0.1467], ["O", 0.7643, 0.2573, 0.4516], ["O", 0.9019, 0.2858, 0.1593], ["O", 0.2618, 0.6806, 0.8279], ["Ho", 0.7275, 0.6034, 0.9643], ["Ho", 0.548, 0.3709, 0.8177], ["Ho", 0.9322, 0.7837, 0.8719], ["Ho", 0.1162, 0.994, 0.7371], ["O", 0.8853, 0.5912, 0.8411], ["O", 0.3847, 0.5968, 0.3265], ["Ho", 0.486, 0.7842, 0.1884], ["Sn", 0.0094, 0.7081, 0.5631], ["O", 0.9371, 0.2991, 0.6605], ["Ho", 0.4204, 0.6489, 0.9382], ["O", 0.0749, 0.1029, 0.3322], ["Ho", 0.507, 0.5179, 0.4554], ["O", 0.4904, 0.329, 0.4288], ["O", 0.176, 0.6345, 0.5595], ["O", 0.1487, 0.4009, 0.8467], ["Ho", 0.847, 0.9239, 0.6037], ["Sn", 0.7492, 0.9548, 0.0229], ["O", 0.8365, 0.7504, 0.5227], ["Ho", 0.9346, 0.1737, 0.482], ["O", 0.6799, 0.5663, 0.5362], ["O", 0.9572, 0.5461, 0.5973], ["O", 0.5022, 0.7625, 0.8103], ["O", 0.3902, 0.4655, 0.8876], ["O", 0.5883, 0.07, 0.3829], ["O", 0.3154, 0.9778, 0.7819], ["Ho", 0.0792, 0.2738, 0.2319], ["O", 0.6091, 0.9418, 0.9219], ["O", 0.4068, 0.328, 0.6782], ["O", 0.2867, 0.8704, 0.5366], ["Ho", 0.0755, 0.4782, 0.4545], ["Ho", 0.5025, 0.1983, 0.2666], ["Ho", 0.6138, 0.6891, 0.6715], ["O", 0.137, 0.427, 0.1076], ["O", 0.65, 0.5297, 0.31], ["O", 0.8742, 0.9824, 0.8915], ["Sn", 0.2617, 0.509, 0.2206], ["O", 0.8892, 0.5528, 0.3564], ["O", 0.4133, 0.1058, 0.1283], ["Ho", 0.2582, 0.0359, 0.2177]]}, "structure_after_r2scan": {"lattice_angstrom": [[11.281, -0.045, -0.155], [-0.045, 11.13, 0.388], [-0.155, 0.388, 11.494]], "sites_fractional": [["O", 0.5296, 0.8761, 0.608], ["Ho", 0.9329, 0.6646, 0.1724], ["Ho", 0.6967, 0.94, 0.3206], ["Ho", 0.8374, 0.1625, 0.7842], ["O", 0.6884, 0.1366, 0.9944], ["O", 0.6467, 0.5344, 0.7794], ["O", 0.8305, 0.7907, 0.2773], ["Ho", 0.8144, 0.4638, 0.6901], ["Ho", 0.024, 0.0505, 0.0156], ["Sn", 0.6044, 0.9251, 0.7632], ["O", 0.8176, 0.7696, 0.0252], ["O", 0.8478, 0.0003, 0.4287], ["Ho", 0.2846, 0.5018, 0.7082], ["Ho", 0.3058, 0.2675, 0.4936], ["O", 0.6065, 0.7683, 0.3755], ["O", 0.531, 0.0853, 0.798], ["O", 0.1744, 0.3869, 0.5893], ["O", 0.362, 0.9078, 0.0664], ["Ho", 0.8084, 0.3836, 0.3069], ["O", 0.0437, 0.6683, 0.0129], ["Ho", 0.4897, 0.0495, 0.9929], ["Ho", 0.4244, 0.9753, 0.4597], ["O", 0.4333, 0.6089, 0.602], ["O", 0.6621, 0.3026, 0.198], ["O", 0.6419, 0.4109, 0.9864], ["Sn", 0.3698, 0.1357, 0.7349], ["O", 0.9554, 0.0642, 0.6459], ["Sn", 0.7652, 0.2856, 0.0502], ["O", 0.0088, 0.8247, 0.6921], ["Ho", 0.2925, 0.3087, 0.0143], ["O", 0.3621, 0.8753, 0.3043], ["O", 0.2197, 0.3881, 0.3458], ["Ho", 0.9821, 0.9394, 0.3041], ["O", 0.3323, 0.1335, 0.3527], ["O", 0.7453, 0.8047, 0.7537], ["O", 0.1605, 0.168, 0.096], ["O", 0.3631, 0.1894, 0.896], ["Ho", 0.6172, 0.2021, 0.5586], ["O", 0.114, 0.9119, 0.1584], ["O", 0.0519, 0.1478, 0.8414], ["O", 0.8718, 0.3181, 0.9112], ["Sn", 0.0957, 0.2868, 0.7249], ["Ho", 0.3462, 0.7931, 0.6854], ["O", 0.4296, 0.1236, 0.5732], ["Sn", 0.7581, 0.6609, 0.395], ["O", 0.056, 0.7961, 0.4194], ["Ho", 0.1935, 0.7961, 0.036], ["O", 0.3952, 0.3998, 0.1639], ["O", 0.8422, 0.5189, 0.0882], ["Ho", 0.0025, 0.4727, 0.9656], ["O", 0.6926, 0.2983, 0.7076], ["O", 0.7128, 0.0501, 0.6663], ["Ho", 0.2435, 0.7431, 0.3992], ["O", 0.8734, 0.0072, 0.1458], ["O", 0.5688, 0.6493, 0.0595], ["O", 0.9846, 0.3361, 0.3825], ["O", 0.0891, 0.9052, 0.9118], ["O", 0.3223, 0.6546, 0.0944], ["O", 0.2025, 0.1625, 0.6547], ["Ho", 0.5692, 0.4759, 0.1494], ["O", 0.1321, 0.6183, 0.2761], ["O", 0.6098, 0.9345, 0.1526], ["O", 0.7626, 0.2601, 0.4513], ["O", 0.9046, 0.2848, 0.1628], ["O", 0.265, 0.668, 0.812], ["Ho", 0.7232, 0.6056, 0.9452], ["Ho", 0.55, 0.3629, 0.8164], ["Ho", 0.9357, 0.7804, 0.874], ["Ho", 0.1152, 0.9927, 0.7386], ["O", 0.8884, 0.5841, 0.8382], ["O", 0.3862, 0.6119, 0.318], ["Ho", 0.4746, 0.7783, 0.1883], ["Sn", 0.0149, 0.7082, 0.5697], ["O", 0.9313, 0.3002, 0.6621], ["Ho", 0.4156, 0.6354, 0.9295], ["O", 0.0627, 0.1066, 0.3479], ["Ho", 0.5099, 0.5247, 0.4472], ["O", 0.4849, 0.3345, 0.4337], ["O", 0.1832, 0.6353, 0.5618], ["O", 0.147, 0.4006, 0.8429], ["Ho", 0.8377, 0.9194, 0.6096], ["Sn", 0.7512, 0.9441, 0.0342], ["O", 0.8322, 0.7465, 0.5307], ["Ho", 0.9329, 0.1715, 0.4812], ["O", 0.6876, 0.5531, 0.5378], ["O", 0.9615, 0.5404, 0.5887], ["O", 0.5065, 0.7527, 0.8015], ["O", 0.3957, 0.4544, 0.8884], ["O", 0.5828, 0.0756, 0.3873], ["O", 0.3082, 0.9625, 0.7655], ["Ho", 0.0848, 0.2714, 0.2379], ["O", 0.6113, 0.9066, 0.9353], ["O", 0.4058, 0.3278, 0.6801], ["O", 0.2752, 0.8743, 0.5267], ["Ho", 0.0735, 0.4893, 0.4404], ["Ho", 0.4965, 0.2199, 0.2786], ["Ho", 0.6127, 0.6864, 0.6529], ["O", 0.1527, 0.4255, 0.1021], ["O", 0.6546, 0.5297, 0.3087], ["O", 0.8647, 0.9896, 0.8998], ["Sn", 0.2648, 0.5174, 0.214], ["O", 0.8952, 0.5596, 0.3454], ["O", 0.4125, 0.1571, 0.1236], ["Ho", 0.2771, 0.0316, 0.1987]]}, "run_times": ["r²SCAN and HSE06 on the channel's crystal in our DFT code (8 atoms): 8 s on 16 vCPUs (Intel Xeon).", "melt, quench and vibrations of the glass with PET-MAD, 6 runs (104 atoms): 1,401 to 1,928 s each on 4 vCPUs (AMD EPYC).", "r²SCAN relaxation of the glass in our DFT code, 6 runs (104 atoms): 164 to 677 s each on 16 vCPUs (AMD EPYC, Intel Xeon).", "levels of the glass in our DFT code, once with HSE06 and twice with dielectric-dependent PBE0, 6 runs (104 atoms): 376 to 603 s each on 16 vCPUs (Intel Xeon).", "melt and quench of the insulator on the channel with PET-MAD, 10 runs (271 atoms): 917 to 2,056 s each on 16 vCPUs (AMD EPYC).", "r²SCAN relaxation of the stack in our DFT code, 10 runs (367 atoms): 261 to 709 s each on 16 vCPUs (AMD EPYC, Intel Xeon)."]}